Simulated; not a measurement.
{"formula": "Ac6MgGe2S14", "space_group": "P3", "property": "electric field gradients and quadrupole couplings", "method": {"name": "r²SCAN+rVV10", "program": "dft", "known_error": "In our tests on 74 crystals, 83 quadrupole couplings of various elements lay typically 10% from the measured ones, and within 25% four times in five, though small ones can be far off."}, "notes": ["The gradients are for atoms at rest. Vzz is the tensor's principal value of largest size. A coupling is the size of eQVzz/h, for the isotope's tabulated quadrupole moment Q (Stone, IAEA, INDC(NDS)-0833, 2021). A site's number counts its element's sites in the structure's order.", "We haven't compared a gradient at Ac1 and Ac2 with measurement, so the known error doesn't cover it.", "The values leave out spin–orbit coupling.", "The remaining notes are on the crystal's structure and ground state.", "The gap in r²SCAN+rVV10 is typically 20 to 30% too narrow, by our tests."], "caution": "Some of these results are doubtful; see the notes after them.", "structure": {"cell": {"a": 10.7, "c": 5.893}, "sites": [["Mg", "1a", 0, 0, 0.0085], ["Ac", "3d", 0.1222, 0.3573, 0.2552], ["Ac", "3d", 0.3573, 0.2335, 0.7445], ["Ge", "1b", "1/3", "2/3", 0.6745], ["Ge", "1c", "2/3", "1/3", 0.163], ["S", "1b", "1/3", "2/3", 0.0441], ["S", "1c", "2/3", "1/3", 0.5336], ["S", "3d", 0.0833, 0.2414, 0.7722], ["S", "3d", 0.1143, 0.5912, 0.5313], ["S", "3d", 0.241, 0.1601, 0.246], ["S", "3d", 0.5239, 0.1135, 0.023]], "relaxed_in": "r²SCAN+rVV10", "starting_structure": "a guess, made by putting other elements into another crystal's structure, and relaxing or resizing it with learned potentials"}, "values": {"sites": {"Mg": {"Vzz_1e21_V_per_m2": 0.24, "asymmetry": 0.0, "Vzz_axis": "along c", "isotope": "25Mg", "quadrupole_coupling_size_MHz": 1.15, "highest_NQR_line_MHz": 0.346}, "Ac1": {"Vzz_1e21_V_per_m2": -20.0, "asymmetry": 0.96}, "Ac2": {"Vzz_1e21_V_per_m2": 17.7, "asymmetry": 0.86}, "Ge1": {"Vzz_1e21_V_per_m2": -2.74, "asymmetry": 0.0, "isotope": "73Ge", "quadrupole_coupling_size_MHz": 13.0, "highest_NQR_line_MHz": 2.17}, "Ge2": {"Vzz_1e21_V_per_m2": -1.78, "asymmetry": 0.0, "isotope": "73Ge", "quadrupole_coupling_size_MHz": 8.42, "highest_NQR_line_MHz": 1.4}, "S1": {"Vzz_1e21_V_per_m2": 13.8, "asymmetry": 0.0, "isotope": "33S", "quadrupole_coupling_size_MHz": 23.2, "highest_NQR_line_MHz": 11.6}, "S2": {"Vzz_1e21_V_per_m2": 13.3, "asymmetry": 0.0, "isotope": "33S", "quadrupole_coupling_size_MHz": 22.3, "highest_NQR_line_MHz": 11.1}, "S3": {"Vzz_1e21_V_per_m2": 2.38, "asymmetry": 0.43, "isotope": "33S", "quadrupole_coupling_size_MHz": 3.99, "highest_NQR_line_MHz": 2.05}, "S4": {"Vzz_1e21_V_per_m2": 14.3, "asymmetry": 0.06, "isotope": "33S", "quadrupole_coupling_size_MHz": 24.0, "highest_NQR_line_MHz": 12.0}, "S5": {"Vzz_1e21_V_per_m2": 2.59, "asymmetry": 0.55, "isotope": "33S", "quadrupole_coupling_size_MHz": 4.35, "highest_NQR_line_MHz": 2.28}, "S6": {"Vzz_1e21_V_per_m2": 14.3, "asymmetry": 0.01, "isotope": "33S", "quadrupole_coupling_size_MHz": 24.0, "highest_NQR_line_MHz": 12.0}}}, "ground_state": {"method": "r²SCAN+rVV10", "program": "dft", "energy_above_hull_meV_per_atom": 0, "magnetic_order": "none"}, "notes_on_the_results": {"notes": ["Where the asymmetry is near 1, Vzz's sign and axis say little."]}, "run_times": {"this_property": ["r²SCAN+rVV10 single point with electric field gradients (23 atoms, 60 k-points): 41 s on 16 vCPUs (Intel Xeon)."]}}